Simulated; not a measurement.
{"formula": "YScNi2Sb2", "space_group": "Pm", "property": "refractive index and optical absorption", "method": {"name": "r²SCAN by independent particles, moved to HSE06's gap, without excitons, local fields, phonons or spin–orbit coupling", "program": "dft", "known_error": "In our tests on 54 crystals with direct gaps over 1.2 eV, it missed the refractive index measured below the gap by 3% on average, while Abbe numbers were about a quarter too high, and absorption near the edge was often only half the measured."}, "notes": ["If p, d or f levels of Sb form a band edge, spin–orbit coupling mixes them, which can brighten a weak or forbidden transition, though not one that parity forbids.", "The onsets share the error of HSE06's gap. In our tests on eight compounds of Cr, Fe, Co or Ni without moments, HSE06's gap was always wider than the measured one, by 0.5 to 2.3 eV, about as much as it lay above plain r²SCAN's."], "caution": "The crystal's structure or ground state is in some doubt; see the notes after the results.", "structure": {"cell": {"a": 8.79, "b": 4.386, "c": 13.163, "beta": 109.38}, "sites": [["Y", "1a", 0, 0, 0], ["Y", "1a", 0.2495, 0, 0.5001], ["Y", "1a", 0.5016, 0, 0.002], ["Y", "1b", 0.125, 0.5, 0.7493], ["Sc", "1a", 0.7471, 0, 0.4981], ["Sc", "1b", 0.376, 0.5, 0.2518], ["Sc", "1b", 0.6249, 0.5, 0.7484], ["Sc", "1b", 0.8739, 0.5, 0.2503], ["Ni", "1a", 0.1882, 0, 0.8755], ["Ni", "1a", 0.4413, 0, 0.3727], ["Ni", "1a", 0.6859, 0, 0.8692], ["Ni", "1a", 0.9296, 0, 0.3724], ["Ni", "1b", 0.0656, 0.5, 0.1328], ["Ni", "1b", 0.3236, 0.5, 0.628], ["Ni", "1b", 0.567, 0.5, 0.1334], ["Ni", "1b", 0.8043, 0.5, 0.6202], ["Sb", "1a", 0.125, 0, 0.2515], ["Sb", "1a", 0.382, 0, 0.7503], ["Sb", "1a", 0.6264, 0, 0.2535], ["Sb", "1a", 0.8661, 0, 0.7445], ["Sb", "1b", 0.2527, 0.5, 0.0053], ["Sb", "1b", 0.5043, 0.5, 0.498], ["Sb", "1b", 0.7506, 0.5, 0.0002], ["Sb", "1b", 0.9899, 0.5, 0.4959]], "relaxed_in": "r²SCAN", "starting_structure": "a calculated one from the Open Quantum Materials Database"}, "values": {"refractive_index_at_long_wavelengths": 4.12, "electronic_permittivity": 17.0, "refractive_index_at_589_nm": 4.35, "refractive_index_at_589_nm_by_polarisation": {"nearly perpendicular to the ab plane": 4.35, "along b": 4.33, "at 4° from a": 4.37}, "birefringence_at_long_wavelengths": 0.021, "birefringence_at_589_nm": 0.034, "abbe_number": null, "onset_of_direct_absorption_at_1_per_μm_eV": 1.29, "onset_above_band_gap_eV": 0.9, "onset_of_direct_absorption_at_10_per_μm_eV": 1.36, "direct_absorption_at_589_nm_per_μm": 46, "efficiency_of_an_ideal_solar_cell_0.5_μm_thick_by_direct_absorption_percent": 4.7}, "ground_state": {"method": "r²SCAN", "program": "dft", "energy_above_hull_meV_per_atom": 14, "magnetic_order": "none"}, "notes_on_the_results": {"notes": ["Every transition is moved up by 0.03 eV, which makes the least direct gap 0.38 eV, as in HSE06. That is also its band gap.", "The transition across r²SCAN's least direct gap, at Γ, is weak: its Kane energy 2|p|²/m is 0.02 eV, as a mean over polarisations. That is summed over the 3 transitions within about 0.03 eV of the lowest. The first transition at that point whose mean Kane energy is 1 eV or more lies 1.16 eV higher.", "Direct absorption that is under 1 per μm, but can still matter in a thick piece, begins at the least direct gap of 0.38 eV.", "Up to 7 eV, the mean ε₂, smoothed by 0.1 eV, has a peak of 19 at 2.0 eV.", "Light of 589 nm lies above the direct gap, so the index there is the real part of a complex one, which we haven't tested and which can change fast with the wavelength. The mean index doesn't rise from 656 nm to 486, where it is 4.83 and 3.78, so it has no Abbe number.", "Sunlight (AM1.5G) offers 67.1 mA/cm² above the band gap of 0.38 eV, of which a film 500 nm thick on a mirror, with no reflection at its front, absorbs 38.7. With only the radiative loss of a perfect absorber with that gap, a film's efficiency would be 4.7%.", "The remaining notes are on the crystal's structure and ground state.", "The ground state's band edges weren't searched for again with spin–orbit coupling, so its gap with that may be too wide.", "Without spin–orbit coupling, a narrow gap in r²SCAN of a compound of Sb, Te, Hg or Tl can be too wide as well as too narrow."]}, "run_times": {"this_property": ["HSE06 single point with band energies (24 atoms, 36 k-points, bands at 4 k-points): 68 s on 32 vCPUs (AMD EPYC).", "r²SCAN single point with independent-particle optics (24 atoms, 80 k-points, 348 bands, k·p interpolation between the k-points): 3.2 min on 16 vCPUs (AMD EPYC).", "r²SCAN single point with independent-particle optics (24 atoms, 80 k-points, 1 k-point for the optics, 109 empty bands): 2.2 min on 16 vCPUs (AMD EPYC).", "Together these used 2.1 vCPU-hours."]}}